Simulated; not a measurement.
{"formula": "Ir2B3", "space_group": "C2/m", "property": "Mössbauer parameters", "of": {"nucleus": "193Ir"}, "method": {"name": "r²SCAN", "program": "dft", "known_error": "These runs use's own PAW data, which differ from the ground state's."}, "notes": ["Spin–orbit coupling is left out, which can move the gradients at and beside Ir. In our tests it moved some heavy elements' by next to nothing, and Bi's in Bi₂Se₃ by over half."], "structure": {"cell": {"a": 10.423, "b": 3.157, "c": 6.126, "beta": 90.39}, "sites": [["Ir", "4i", 0.1026, 0, 0.1456], ["Ir", "4i", 0.3591, 0, 0.2984], ["B", "4i", 0.1735, 0, 0.4748], ["B", "4i", 0.2628, 0, 0.9287], ["B", "4i", 0.442, 0, 0.6169]], "relaxed_in": "r²SCAN", "starting_structure": "a calculated one from the Materials Project"}, "values": {"sites": {"Ir1": {"isomer_shift_mm_per_s": -0.01, "quadrupole_splitting_mm_per_s": -1.26, "Vzz_1e21_V_per_m2": -8.15, "asymmetry": 0.19, "Vzz_axis": "at 26° to its shortest bond (to B)"}, "Ir2": {"isomer_shift_mm_per_s": -0.07, "quadrupole_splitting_mm_per_s": -0.46, "Vzz_1e21_V_per_m2": -2.97, "asymmetry": 0.14, "Vzz_axis": "towards a neighbouring B"}}, "mean_isomer_shift_mm_per_s": -0.04}, "ground_state": {"method": "r²SCAN", "program": "dft", "energy_above_hull_meV_per_atom": 105, "magnetic_order": "none"}, "notes_on_the_results": {"notes": ["The parameters are for atoms at rest. Velocities are for the γ ray of 73 keV. The splitting has the sign of eQVzz, for the ground level's tabulated quadrupole moment Q of +751 mb (Stone, IAEA, INDC(NDS)-0833, 2021). A site's number counts its element's sites in the structure's order.", "By Löwdin's projections in the DFT code, Ir1's d orbitals hold 7.80 electrons, and dxy + dx²−y² − (dxz + dyz)/2 − dz² is +0.13, with z along the axis of Vzz; Ir2's d orbitals hold 7.78 electrons, and dxy + dx²−y² − (dxz + dyz)/2 − dz² is +0.23, with z along the axis of Vzz. These counts move charge from anions to cations, so they compare only between sites with like neighbours, and to about 0.03 electron. A positive imbalance makes Vzz more positive, but uneven p orbitals, which aren't counted, often outweigh it.", "The isomer shift is against Ir metal, from the density at the nucleus by a straight line that is fitted to the measured shifts of 7 sites. So few sites make the known error itself unsure, and five of them are complex ions, which we calculated in salts of our own choice.", "The remaining notes are on the crystal's structure and ground state.", "Another structure of this formula, one from Alexandria in space group P6_3/mmc, lies 41 meV per atom below the crystal."]}, "run_times": {"this_property": ["r²SCAN single point with electric field gradients (10 atoms, 4,200 k-points): 53 s on 16 vCPUs (Intel Xeon).", "r²SCAN single point with electric field gradients on a coarser k-mesh as a check (10 atoms, 1,920 k-points): 85 s on 4 vCPUs (Intel Xeon).", "r²SCAN single point (10 atoms, 864 k-points): 10 s on 16 vCPUs (AMD EPYC).", "Together these used 22 vCPU-minutes."]}}